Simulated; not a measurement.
{"formula": "NbNi12Ga3", "space_group": "P4/mmm", "property": "plasma frequency and Fermi velocity", "method": {"name": "r²SCAN", "program": "The DFT code and BoltzTraP2 26.3.1", "known_error": "In our tests on 28 metals, its plasma frequencies missed the measured ones by 13% in the median and were mostly too high, most of all in the magnets Fe and FeSn, at 1.7 and 2.6 times the measured."}, "notes": ["BoltzTraP2 interpolated the bands from 300 irreducible k-points. The sums over the Fermi surface are at 300 K, without spin–orbit coupling. The plasma frequency is Drude's, unscreened. All electrons are taken to have one mean free path λ, which isn't calculated. Correlations that make electrons heavier are left out.", "These are the figures of the magnetic order that is given, and can change much with that order."], "caution": "The crystal's structure or ground state is in some doubt; see the notes after the results.", "values": {"plasma_frequency_eV": 2.23, "rms_fermi_velocity_1e5_m_per_s": 2.09, "resistivity_times_mean_free_path_1e-16_ohm_m2": 25.2, "lowest_plasma_frequency_eV": 1.61, "highest_plasma_frequency_eV": 2.49, "resistivity_times_mean_free_path_along_best_axis_1e-16_ohm_m2": 20.4, "resistivity_times_mean_free_path_along_worst_axis_1e-16_ohm_m2": 47.5, "spin_polarisation_of_current_percent": 8}, "structure": {"cell": {"a": 3.576, "c": 14.137}, "sites": [["Nb", "1a", 0, 0, 0], ["Ni", "1c", 0.5, 0.5, 0], ["Ni", "1d", 0.5, 0.5, 0.5], ["Ni", "2h", 0.5, 0.5, 0.2529], ["Ni", "4i", 0, 0.5, 0.1287], ["Ni", "4i", 0, 0.5, 0.3768], ["Ga", "1b", 0, 0, 0.5], ["Ga", "2g", 0, 0, 0.2551]], "relaxed_in": "r²SCAN", "starting_structure": "a calculated one from the Materials Project"}, "ground_state": {"method": "r²SCAN", "program": "dft", "energy_above_hull_meV_per_atom": 0, "magnetic_order": "ferromagnetic", "kind_of_order_is_decided_in_this_method": false}, "notes_on_the_results": {"notes": ["The plasma frequency is 2.49 eV in the ab plane and 1.61 along c, with a root mean square of 2.23.", "The resistivity times λ is 20.4 × 10⁻¹⁶ Ω m² in the ab plane and 47.5 along c, with a harmonic mean of 25.2.", "The mean plasma frequency is 1.64 eV for the majority spin and 1.51 eV for the minority spin, which add in squares. In these sums the two spins have 0.08 and 0.41 states per eV and atom, with root-mean-square velocities of 3.76 and 1.55 × 10⁵ m/s. With one relaxation time, the current's spin polarisation is 8%, in favour of the majority spin.", "The remaining notes are on the crystal's structure and ground state.", "The magnetic order is undecided, since the lowest states are too close to rank with confidence. DFT often gives a metal weak moments that the real one lacks, so this one's may not be real."]}, "run_times": {"this_property": ["r²SCAN single point with band energies, 7 runs (16 atoms, 1,352 k-points, spin-polarised): from 43 s (bands at 56 k-points) to 73 s (bands at 160 k-points) on 16 vCPUs, summing to 6.6 min.", "BoltzTraP2, band interpolation and Boltzmann transport, 3 runs (16 atoms): from 5 s (30 bands, 56 irreducible k-points) to 6 s (30 bands, 300 irreducible k-points) on 4 vCPUs (AMD EPYC), summing to 17 s.", "Together these used 1.8 vCPU-hours."]}}